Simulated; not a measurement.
{"formula": "CaMg2AsN", "space_group": "P4/mmm", "property": "orbital make-up of the electronic states", "method": {"name": "r²SCAN, with Löwdin's projections of the states", "program": "our DFT code", "known_error": "In our tests on 61 crystals, our DFT code and VASP agreed within 0.05 eV on a centre and 1 point on a share nine times in ten, but another choice of orbitals often changes a share by 10 to 60% of itself, and typically moves a centre by 0.1 eV, or by 0.3 for an early metal's d and 0.7 for a metal's p."}, "notes": ["Our DFT code projects the states on free atoms' orbitals, made orthogonal by Löwdin's method, and our own script averages over energy, so counts and shares are approximate.", "A shell's centre is the mean energy of the middle 80% of its filled states, over all its element's atoms, and its marks are the means around their 10% and 90% points. Its count includes its share of the bonds, so a formally empty shell has one too.", "What a shell has below the lowest energy that is counted, as in the 2s bands of N, O and F, is left out, so its count can be short.", "Energies are from the valence-band top, and states are counted down to −12 eV, or −17 for As 4s. A shell may have gaps between its marks, so its centre is a mean and needn't be a level. Weight in a distant band can pull a mark far out, and the centre too.", "The shares of the highest filled and the lowest empty state are means over any states that are degenerate with them. Those within 0.3 eV can differ, since a flatter band nearby can outweigh that state.", "The empty d shell of Ca is projected on for the shares, and not for the counts.", "The d shell of Ca is wide enough to take in part of the neighbours' states, so its weight in the filled states can be too high."], "caution": "Some of these results are doubtful; see the notes after them.", "structure": {"cell": {"a": 4.237, "c": 4.75}, "sites": [["Ca", "1a", 0, 0, 0], ["Mg", "2e", 0, 0.5, 0.5], ["As", "1c", 0.5, 0.5, 0], ["N", "1b", 0, 0, 0.5]], "relaxed_in": "r²SCAN", "starting_structure": "a calculated one from the Alexandria database"}, "values": {"filled_shells": {"As 4s": {"electrons_per_atom": 1.8, "centre_eV": -10.09, "lower_mark_eV": -10.3, "upper_mark_eV": -8.5}, "As 4p": {"electrons_per_atom": 4.9, "centre_eV": -1.91, "lower_mark_eV": -4.0, "upper_mark_eV": -0.8}, "N 2p": {"electrons_per_atom": 5.0, "centre_eV": -2.75, "lower_mark_eV": -4.4, "upper_mark_eV": -1.2}}, "shares_within_0.3_eV_of_the_valence_band_top_percent": {"As 4p": 70, "N 2p": 23, "Ca 3d": 4, "the rest": 3}, "shares_within_0.3_eV_of_the_conduction_band_bottom_percent": {"As 4s": 11, "As 4p": 6, "N 2p": 4, "Ca 3d": 4, "the rest": 75}, "shares_of_the_highest_filled_state_percent": {"As 4p": 83, "N 2p": 14, "the rest": 2}, "shares_of_the_lowest_empty_state_percent": {"As 4s": 14, "Ca 3d": 1, "the rest": 85}}, "ground_state": {"method": "r²SCAN", "program": "our DFT code", "energy_above_hull_meV_per_atom": 92, "magnetic_order": "none"}, "notes_on_the_results": {"notes": ["At the conduction-band bottom the band is so light that few k-points lie near it, so the shares within 0.3 eV of it may be off by 10 points.", "The rest of the states lies in shells that aren't named, such as most elements' outer s, or in no orbital, as between the atoms. At the conduction-band bottom it is so large that the named shells are a poor description. Most metals' empty p shells aren't projected on, so their neighbours' counts and shares take in part of that weight.", "The remaining notes are on the crystal's structure and ground state.", "In r²SCAN, a gap as narrow as this crystal's is often half the real one, or less."]}, "run_times": {"this_property": ["Our DFT code, r²SCAN single point with density of states, 2 runs (5 atoms, 294 k-points, 2,028-point k-mesh for the density of states): 11 to 13 s each on 4 vCPUs (AMD EPYC).", "Of these, the runs added for the analysis of the shells (methods run: r²SCAN) used 52 vCPU-seconds.", "Of these, the runs added for the analysis of the band edges (methods run: r²SCAN) used 44 vCPU-seconds.", "A calculation may also rest on runs that weren't added for it."]}}